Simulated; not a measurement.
{"formula": "Y6Ru5Rh", "space_group": "Cmmm", "property": "core-level shift in X-ray photoemission", "of": {"line": "Y 3d", "reference": "yttrium, in space group 194"}, "method": {"name": "r²SCAN without spin–orbit coupling, with a core electron lifted to the Fermi level on one atom in a supercell of 72 atoms, and the valence electrons relaxed (ΔSCF). Our own script subtracts the reference crystal's result", "program": "VASP 6.6.1", "known_error": "In our tests on 43 lines of metals it missed the measured shifts by 0.3 eV on average, and Pd's and Pt's in intermetallics were about 0.6 too high."}, "notes": ["The sites of Y are numbered as the structure lists them, and a value without a site is the mean over its atoms.", "A positive shift is a higher binding energy than the reference's. The initial-state part is from the level's depth in the ground state, and the screening part is positive where the hole is screened less well than in the reference. Satellites, vibrations and surfaces are left out.", "The level's depth is from the crystal's own cell, and the screening part from two runs of the supercell with the same settings, with the hole and without. There the hole's atom is a species of its own, and the others may have softer PAW files.", "The reference was calculated at its measured structure."], "values": {"binding_energy_from_the_fermi_level_eV": 154.77, "binding_energy_shift_eV": -1.03, "initial_state_part_eV": -1.54, "screening_part_eV": 0.51, "binding_energy_from_the_fermi_level_by_site_eV": {"Y1": 154.82, "Y2": 154.75}, "binding_energy_shift_by_site_eV": {"Y1": -0.98, "Y2": -1.05}, "initial_state_part_by_site_eV": {"Y1": -1.49, "Y2": -1.56}, "screening_part_by_site_eV": {"Y1": 0.51, "Y2": 0.51}, "counted_from": "the Fermi level", "reference_counted_from": "the Fermi level"}, "structure": {"cell": {"a": 4.799, "b": 14.394, "c": 6.797}, "sites": [["Y", "4k", 0, 0, 0.2484], ["Y", "8n", 0, 0.3326, 0.2491], ["Ru", "2b", 0.5, 0, 0], ["Ru", "4i", 0, 0.166, 0], ["Ru", "4j", 0, 0.1664, 0.5], ["Rh", "2c", 0.5, 0, 0.5]], "relaxed_in": "r²SCAN", "starting_structure": "a calculated one from the Alexandria database"}, "ground_state": {"method": "r²SCAN", "program": "our DFT code", "energy_above_hull_meV_per_atom": 21, "magnetic_order": "none"}, "run_times": {"this_property": ["VASP, r²SCAN ground state with its core levels, 2 runs: 54 s (2 atoms, 3,888 k-points) and 6.9 min (12 atoms, 384 k-points) on 16 vCPUs.", "VASP, r²SCAN ΔSCF core-level binding energy from a ground state and a core-hole run, 3 runs (3×3×3 k-mesh): from 9.4 min (36 atoms) to 56 min (72 atoms) on 16 vCPUs (AMD EPYC), summing to 1.8 h.", "Together these used 30 vCPU-hours.", "Its runs, timed or not, include those on its reference."]}}